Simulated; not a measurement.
{"formula": "Nb2Rh2GaBi", "space_group": "I-42d", "property": "Bader charges", "method": {"name": "r²SCAN, with Bader's analysis of the density", "program": "our DFT code", "known_error": "In our tests on over 100 crystals, our DFT code's and VASP's mean charges of an element differed by 0.01 e in the median, and by about 0.3 e at most, in perchlorates, where our DFT code's match a calculation with all the electrons."}, "notes": ["A Bader charge is not an oxidation state: in a salt it's usually smaller, and in an alloy it also counts how the atoms share the space.", "Our own script averages the atoms' charges, and gives any maximum of the density on a bond between two like atoms of a non-metal or metalloid to those atoms.", "The values leave out spin–orbit coupling.", "The remaining notes are on the crystal's structure and ground state.", "In an intermetallic compound, boride, carbide or silicide of a transition metal, the gap in r²SCAN can be too wide as well as too narrow."], "values": {"mean_charges_e": {"Nb": 1.3, "Rh": -1.29, "Ga": 0.12, "Bi": -0.15}, "mean_basin_volumes_Å3": {"Nb": 15.7, "Rh": 21.1, "Ga": 16.6, "Bi": 24.7}}, "structure": {"cell": {"a": 6.135, "c": 12.218}, "sites": [["Nb", "8c", 0, 0, 0.2425], ["Rh", "8d", 0.2362, 0.25, 0.125], ["Ga", "4a", 0, 0, 0], ["Bi", "4b", 0, 0, 0.5]], "relaxed_in": "r²SCAN", "starting_structure": "a calculated one from the Open Quantum Materials Database"}, "ground_state": {"method": "r²SCAN", "program": "our DFT code", "energy_above_hull_meV_per_atom": 49, "magnetic_order": "none"}, "run_times": {"this_property": ["Our DFT code, r²SCAN single point with Bader charges (12 atoms, 200 k-points): 44 s on 4 vCPUs (AMD EPYC)."]}}